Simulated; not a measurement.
{"formula": "Ba2MgSi2O7", "space_group": "C2/c", "property": "surface energy and band edges", "of": {"face": "(0 1 0)", "termination": "2 Ba, with 2 O at 0.97 Å beneath it as cut"}, "method": {"name": "r²SCAN on a slab, with HSE06 for the band edges that are marked so", "program": "dft", "known_error": "In our tests on ten faces, ionisation energies were on average 0.4 eV off in HSE06 and 0.8 in r²SCAN, and up to 1.1 and 1.7 too low (MgO), and seven faces' affinities 0.3 and 0.4 eV off on average, and up to 0.9 and 1.2; the surface energy is untested."}, "notes": ["The band edges are the crystal's own, and leave out the face's states in the gap.", "The cut breaks 18.0 Ba–O (2.70 to 2.82 Å) bonds per nm², for the two new faces together.", "The slab is bare and stoichiometric. A learned potential (PET-OMat) chose its cut and starting positions, from which r²SCAN relaxed it, with its middle held. A reconstruction may have been missed.", "The remaining notes are on the crystal's structure and ground state.", "The gap in r²SCAN is typically 20 to 30% too narrow, by our tests."], "values": {"surface_energy_J_per_m2": 0.83, "ionisation_energy_eV": 4.15, "electron_affinity_eV": -1.08, "ionisation_energy_hse06_eV": 4.91, "electron_affinity_hse06_eV": -1.34, "filled_surface_states_above_valence_top_eV": 0.2, "tensile_surface_stress_averaged_over_directions_N_per_m": 0.0, "outer_atoms_move_out_from_slab_middle_A": {"Ba": -0.35}}, "structure": {"cell": {"a": 8.429, "b": 10.739, "c": 8.463, "beta": 110.77}, "sites": [["Ba", "8f", 0.2264, 0.0437, 0.4742], ["Mg", "4e", 0, 0.7417, 0.25], ["Si", "8f", 0.1145, 0.2835, 0.1367], ["O", "4e", 0, 0.3343, 0.25], ["O", "8f", 0.0291, 0.3523, 0.9551], ["O", "8f", 0.1105, 0.1337, 0.132], ["O", "8f", 0.1983, 0.1567, 0.7673]], "relaxed_in": "r²SCAN", "starting_structure": "a calculated one from the Materials Project", "slab": {"atoms": 72, "thickness_A": 16.1, "surface_cell": {"a": 8.43, "b": 8.46, "gamma": 110.8}}}, "ground_state": {"method": "r²SCAN", "program": "dft", "energy_above_hull_meV_per_atom": 0, "magnetic_order": "none"}, "notes_on_the_results": {"notes": ["The slab's lowest empty level lies 1.4 eV below the crystal's conduction band. It isn't counted as a state of the face, since it is bound by under 0.7 eV, if at all, and so probably spreads into the vacuum."]}, "run_times": {"this_property": ["The learned potential PET-OMat, first guess at the structure, which DFT may not use (24 atoms): 10 s on 4 vCPUs (AMD EPYC).", "The learned potential PET-OMat, screening and relaxations of candidate slabs, 3 runs (at most 128 atoms): from 3.2 min (1 face) to 16 min (13 faces) on 16 vCPUs (AMD EPYC), summing to 24 min.", "r²SCAN relaxation in a fixed cell, 8 runs (cell with vacuum): from 21 s (48 atoms, 6 k-points, 7 steps) to 44 s (72 atoms, 9 k-points, 8 steps) on 16 vCPUs (AMD EPYC), summing to 3.6 min.", "r²SCAN single point, 11 runs (cell with vacuum): from 10 s (48 atoms, 4 k-points) to 28 s (72 atoms, 9 k-points) on 16 vCPUs (AMD EPYC), summing to 3.2 min.", "r²SCAN single point, 4 runs: from 10 s (24 atoms, 36 k-points) to 27 s (48 atoms, 4 k-points, cell with vacuum) on 4 vCPUs (AMD EPYC), summing to 72 s.", "r²SCAN single point with band energies, 4 runs (72 atoms, 9 k-points, bands at 20 k-points, cell with vacuum): 54 to 58 s each on 16 vCPUs (AMD EPYC), summing to 3.7 min.", "r²SCAN single point with band energies, 2 runs (24 atoms, bands at 1 k-point): 10 s (18 k-points) and 12 s (3×3×3 k-mesh) on 4 vCPUs (AMD EPYC).", "HSE06 single point with band energies (24 atoms, 18 k-points, bands at 1 k-point): 21 s on 16 vCPUs (AMD EPYC).", "HSE06 single point, 4 runs (48 atoms, 4 k-points, cell with vacuum): 36 to 48 s each on 16 vCPUs (AMD EPYC), summing to 2.8 min.", "Together these used 10 vCPU-hours.", "These runs were for 4 cuts of its faces together."]}}